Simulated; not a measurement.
{"series": "The size of Sc on a site of Ta in metals", "what_changes": "the host", "about": "These values are gathered from the members' own records, and the series may have further members that aren't given here. A pair of members is compared in the methods that have both. The methods disagree on it if two put it in opposite orders, each by more than any stated margin, and it's otherwise too close to tell if one is within that margin. Signs are counted likewise. A percentage is null where the mean size is within the margin. Agreement between methods doesn't show that they're right.", "quantities": [{"quantity": "the relaxation volume, in Å³", "methods_and_checks": ["Plane-wave PAW DFT, from supercells' stresses, with each method on its own lattice. On about 4×4×4 k-points the main method (PBEsol, or RPBE in Fe, Co and Ni) missed 63 measured volumes of solutes and vacancies in elemental metals by just over 25% of their mean size on average, with every clear sign right, which narrowly fails a mark that was set beforehand. It was worst in iron and for both vacancies that were checked, whose contractions came out about twice the measured ones. No compound was checked. The series' departures from straight lines depend on the k-mesh, and are unsure."], "members": [{"member": "WC-type TaN", "PBEsol": 0.8, "r²SCAN": 1.3, "RPBE": 1.3}, {"member": "rock-salt TaC", "PBEsol": 1.1, "r²SCAN": 1.4, "RPBE": 1.4}], "agreement": {"margin": 0.7, "all methods": {"on_each_member's_sign": {"agree": 2, "disagree": 0}, "on_each_pair's_order": {"agree": 0, "disagree": 0, "too_close_to_tell": 1}}, "r²SCAN against PBEsol": {"on_each_member's_sign": {"agree": 2, "disagree": 0}, "on_each_pair's_order": {"agree": 0, "disagree": 0, "too_close_to_tell": 1}, "mean_difference": 0.4, "mean_absolute_difference_as_percent_of_the_mean_size": 42.1, "mean_absolute_difference_in_changes_between_members_as_percent_of_their_mean_size": null}, "RPBE against PBEsol": {"on_each_member's_sign": {"agree": 2, "disagree": 0}, "on_each_pair's_order": {"agree": 0, "disagree": 0, "too_close_to_tell": 1}, "mean_difference": 0.4, "mean_absolute_difference_as_percent_of_the_mean_size": 42.1, "mean_absolute_difference_in_changes_between_members_as_percent_of_their_mean_size": null}}}]}